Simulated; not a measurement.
{"formula": "Sr4Pd", "space_group": "I4/mmm", "property": "electric field gradients and quadrupole couplings", "method": {"name": "r²SCAN+rVV10", "program": "our DFT code", "known_error": "In our tests on 74 crystals, 83 quadrupole couplings of various elements lay typically 10% from the measured ones, and within 25% four times in five, though small ones can be far off."}, "notes": ["The gradients are for atoms at rest. Vzz is the tensor's principal value of largest size. A coupling is the size of eQVzz/h, for the isotope's tabulated quadrupole moment Q (Stone, IAEA, INDC(NDS)-0833, 2021). A site's number counts its element's sites in the structure's order.", "The gradient at Pd is what is left of large parts that cancel. In our repeats of gradients over 0.3 × 10²¹ V/m² that passed our other checks, our DFT code's and VASP's sizes differed by over a quarter at 3 of 36 sites of Pd and 12 of 55 of Pt."], "caution": "Some of these results are doubtful; see the notes after them.", "values": {"sites": {"Sr1": {"Vzz_1e21_V_per_m2": -7.07, "asymmetry": 0.05, "isotope": "87Sr", "quadrupole_coupling_size_MHz": 52.2, "highest_NQR_line_MHz": 8.69}, "Sr2": {"Vzz_1e21_V_per_m2": -3.25, "asymmetry": 0.0, "isotope": "87Sr", "quadrupole_coupling_size_MHz": 24.0, "highest_NQR_line_MHz": 4.0}, "Pd": {"Vzz_1e21_V_per_m2": 1.23, "asymmetry": 0.0, "Vzz_axis": "along c (towards a neighbouring Sr)", "isotope": "105Pd", "quadrupole_coupling_size_MHz": 19.6, "highest_NQR_line_MHz": 5.89}}}, "structure": {"cell": {"a": 6.069, "c": 12.283}, "sites": [["Sr", "4c", 0, 0.5, 0], ["Sr", "4e", 0, 0, 0.243], ["Pd", "2a", 0, 0, 0]], "relaxed_in": "r²SCAN+rVV10", "starting_structure": "a calculated one from the Open Quantum Materials Database"}, "ground_state": {"method": "r²SCAN+rVV10", "program": "our DFT code", "energy_above_hull_meV_per_atom": 7, "magnetic_order": "none"}, "notes_on_the_results": {"notes": ["By Löwdin's projections, Pd's d orbitals hold 9.44 electrons, and dxy + dx²−y² − (dxz + dyz)/2 − dz² is +0.01, with z along the axis of Vzz. These counts move charge from anions to cations, so they compare only between sites with like neighbours, and to about 0.03 electron. A positive imbalance makes Vzz more positive, but uneven p orbitals, which aren't counted, often outweigh it.", "At Sr1 and Sr2, a coarser mesh of k-points may change the gradient by up to a quarter, or by 0.04 × 10²¹ V/m² where it is small."]}, "run_times": {"this_property": ["Our DFT code, r²SCAN+rVV10 single point with electric field gradients (5 atoms, 2,025 k-points): 11 s on 16 vCPUs (AMD EPYC).", "Our DFT code, r²SCAN+rVV10 single point with electric field gradients (5 atoms, 864 k-points): 31 s on 4 vCPUs (AMD EPYC).", "Our DFT code, r²SCAN+rVV10 single point (5 atoms, 392 k-points): 15 s on 4 vCPUs (AMD EPYC).", "Together these used 6.0 vCPU-minutes."]}}